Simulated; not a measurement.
{"formula": "TlPO4", "space_group": "Cmcm", "property": "Seebeck coefficient against doping and temperature", "of": {"carriers": "electrons"}, "method": {"name": "Boltzmann equation at a constant relaxation time, on r²SCAN's bands with spin–orbit coupling", "program": "The DFT code and BoltzTraP2 26.3.1", "known_error": "In our only tests with gaps over 1 eV in r²SCAN, on three oxides and TiCoSb, whose gaps reach 2.2 eV, it fell short of all 14 measured coefficients, typically by a third."}, "notes": ["BoltzTraP2 interpolated the bands from 168 k-points that symmetry leaves distinct, and misses further points near the edges by about 2 meV.", "Each mass is that of one parabolic band with as many electrons and the same conductivity or Seebeck coefficient.", "The values without an axis are for grains of all orientations side by side.", "While one sign of carrier conducts, the coefficient depends on how the relaxation time changes with energy, and not on its length. The second set of values has scattering in proportion to the density of states, which in doped crystals missed measurements by more, nearly always falling short, and sometimes had the wrong sign.", "The highest power factor is sought among the dopings of 10¹⁷ to 10²¹ per cm³ that give the coefficient the carriers' own sign, and leave the Fermi level within 0.5 eV of the gap.", "Doping only moves the Fermi level in the static crystal's bands, which is crude at 10²¹ per cm³. Phonon drag and polarons are left out, and whether the crystal can be so doped or so heated isn't calculated.", "The remaining notes are on the crystal's structure and ground state.", "The gap in r²SCAN is typically 20 to 30% too narrow, by our tests."], "caution": "Some of these results are doubtful; see the notes after them.", "values": {"net_doping_per_cm3": [1e+18, 1e+19, 1e+20, 1e+21], "seebeck_coefficient_microvolt_per_K": {"300 K": [-354, -169, -48, null], "600 K": [-444, -251, -92, null], "900 K": [-498, -303, -129, null]}, "seebeck_coefficient_with_scattering_by_density_of_states_microvolt_per_K": {"300 K": [-304, -129, -28, null], "600 K": [-394, -204, -58, null], "900 K": [-446, -252, -86, null]}, "seebeck_coefficient_by_axis_microvolt_per_K": {"a": {"300 K": [-354, -169, -48, null], "600 K": [-444, -250, -91, null], "900 K": [-497, -302, -128, null]}, "b": {"300 K": [-354, -169, -48, null], "600 K": [-444, -250, -91, null], "900 K": [-497, -302, -128, null]}, "c": {"300 K": [-354, -169, -49, null], "600 K": [-445, -252, -93, null], "900 K": [-500, -304, -130, null]}}, "conductivity_over_relaxation_time_1e18_per_ohm_m_s": {"300 K": [0.082, 0.81, 7.4, null], "600 K": [0.079, 0.78, 7.3, null], "900 K": [0.076, 0.75, 7.1, null]}, "conductivity_over_relaxation_time_by_axis_1e18_per_ohm_m_s": {"a": {"300 K": [0.077, 0.76, 7.0, null], "600 K": [0.074, 0.73, 6.8, null], "900 K": [0.071, 0.71, 6.6, null]}, "b": {"300 K": [0.083, 0.82, 7.5, null], "600 K": [0.08, 0.79, 7.3, null], "900 K": [0.076, 0.76, 7.1, null]}, "c": {"300 K": [0.086, 0.85, 7.9, null], "600 K": [0.083, 0.82, 7.8, null], "900 K": [0.08, 0.8, 7.6, null]}}, "undoped_seebeck_coefficient_microvolt_per_K": {"900 K": -610}, "undoped_seebeck_coefficient_with_scattering_by_density_of_states_microvolt_per_K": {"900 K": -820}, "undoped_seebeck_coefficient_by_axis_microvolt_per_K": {"a": {"900 K": -657}, "b": {"900 K": -574}, "c": {"900 K": -604}}, "undoped_conductivity_over_relaxation_time_1e18_per_ohm_m_s": {"900 K": 0.00098}, "undoped_conductivity_over_relaxation_time_by_axis_1e18_per_ohm_m_s": {"a": {"900 K": 0.00089}, "b": {"900 K": 0.001}, "c": {"900 K": 0.001}}, "undoped_carriers_of_each_sign_per_cm3": {"900 K": 1.1e+16}, "fermi_level_above_the_conduction_band_bottom_eV": {"300 K": [-0.04, 0.04, 0.22, null], "600 K": [-0.14, -0.01, 0.21, null], "900 K": [-0.25, -0.07, 0.19, null]}, "conductivity_mass_in_electron_masses": {"300 K": [0.34, 0.35, 0.38, null], "600 K": [0.36, 0.36, 0.39, null], "900 K": [0.37, 0.37, 0.4, null]}, "seebeck_mass_in_electron_masses": {"300 K": [0.34, 0.34, 0.35, null], "600 K": [0.34, 0.34, 0.35, null], "900 K": [0.35, 0.35, 0.35, null]}, "highest_power_factor_over_relaxation_time_1e10_W_per_m_K2_s": {"300 K": 2.4, "600 K": 6.6, "900 K": 12}, "doping_at_that_power_factor_per_cm3": {"300 K": 2e+19, "600 K": 5e+19, "900 K": 9e+19}, "seebeck_coefficient_at_that_power_factor_microvolt_per_K": {"300 K": -134, "600 K": -134, "900 K": -136}, "gap_of_these_bands_eV": 1.45}, "structure": {"cell": {"a": 5.441, "b": 8.097, "c": 7.151}, "sites": [["Tl", "4a", 0, 0, 0], ["P", "4c", 0, 0.3546, 0.25], ["O", "8f", 0, 0.2577, 0.0673], ["O", "8g", 0.2335, 0.467, 0.25]], "relaxed_in": "r²SCAN", "starting_structure": "a measured one from the Crystallography Open Database"}, "ground_state": {"method": "r²SCAN", "program": "dft", "energy_above_hull_meV_per_atom": 0, "magnetic_order": "none"}, "notes_on_the_results": {"notes": ["The bands have a gap of 1.45 eV, against a gap of 1.43 eV without spin–orbit coupling.", "Within 0.3 eV of their bottom, the conduction bands have minima at Γ (one valley).", "The undoped values hang on the gap, and the coefficient above all on the assumption that electrons and holes have the same relaxation time. At 900 K they hold only for a perfect crystal, since a real one's defects can outnumber so few carriers. At 900 K the coefficient can be tens of μV/K off, since the sums count no state over 18 kT from the Fermi level. At 300 and 600 K the gap is too wide for the sums to give them.", "A null Seebeck coefficient at one doping is where the Fermi level would lie over 0.5 eV beyond the gap, which wasn't calculated."]}, "run_times": {"this_property": ["r²SCAN+SOC single point with band energies, 3 runs (12 atoms, 60 k-points): from 8 s (bands at 35 k-points) to 16 s (bands at 121 k-points) on 16 vCPUs (AMD EPYC), summing to 35 s.", "BoltzTraP2, band interpolation and Boltzmann transport (12 atoms, 7 bands, 168 irreducible k-points): 5 s on 4 vCPUs (Intel Xeon).", "BoltzTraP2, band interpolation and search for valleys (12 atoms, 7 bands, 168 irreducible k-points): 2 s on 4 vCPUs (Intel Xeon).", "Together these used 9.8 vCPU-minutes."]}}